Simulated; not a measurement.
{"material": "amorphous SiO₂/largely crystalline HfO₂ with an oxide layer of 75% Sr and 25% In", "family": "dipole layers between amorphous silica and largely crystalline hafnia", "design": {"dopant": "Sr", "codopant": "In", "share": 25}, "added_cations_1e14_per_cm2": {"In": 1.81, "Sr": 5.44}, "method": "Learned potentials made this structure. NEP89 quenched the two films, and PET-MAD relaxed them, and then, with every mass set to 25 u, melted the middle of the stack at 5000 K, held it at 3200 K for 4.5 ps, cooled it to 1400 K in 9 ps and then to 100 K, and relaxed it. r²SCAN at 500 eV (PAW, Γ point, dipole correction) then relaxed it for up to 12 steps, towards 0.12 eV/Å. Atoms tagged 0 stayed where the potentials put them, and those tagged 2 moved as one body. The undoped stacks' and crystalline oxides' values were calculated beforehand in the DFT code, with the same PAW files. A threshold shift is the vacuum step of a blank, which is the same stack with a layer of HfO₂, less this stack's.", "check_against_measurements": "This method missed its check: for six elements, differences between mean shifts were 0.32 V off, where 0.25 was allowed and predicting no change gives 0.44. That supports a large change's direction, and not its size. The other quantities are unchecked. No measured shift was compared for In. Measured with Sr alone, in other stacks: the most negative of five caps of unknown dose (Kirsch et al., Applied Physics Letters, 2008), whose shifts were 0.25 to 0.6 V in size (Sivasubramani et al., VLSI Symposium 2007).", "limits": "There is no silicon channel, gate metal or fixed charge, and the layer was put at the interface by hand. The potentials have no explicit long-range electrostatics. PET-MAD's energies favour large dipoles more than r²SCAN's do, so it probably exaggerates differences between layers. The slab's free faces can set its gap. The melt's height is fixed by an assumed volume for each oxide, which the added thickness mostly repeats.", "note": "This is one small glass. Its step scatters from glass to glass by 0.6 to 1.2 V, depending on the layer, so only the mean of many is a prediction. A state's shares are as the DFT code divides it among the atoms, and another division would give other shares.", "zero_of_the_shifts": "The blank only adds HfO₂ to HfO₂, which should shift nothing, yet its vacuum step lies 0.26 ± 0.05 V from that of the stack with no layer, for an unknown cause. So the zero of these shifts is unsure by about that much, and those from the blank were mostly more negative than the measured ones.", "threshold_shift_of_all_cells_V": {"mean": -1.067, "standard_error": 0.08, "cells": 127, "mean_from_the_stack_with_no_layer": -0.805}, "r2SCAN": {"vacuum_step_hafnia_less_silica_eV": -0.209, "slab_gap_eV": 3.087, "highest_filled_state_shares": {"O": 0.94, "Si": 0.0, "Hf": 0.06, "Sr": 0.0, "In": 0.0}, "lowest_empty_state_shares": {"O": 0.59, "Si": 0.05, "Hf": 0.03, "Sr": 0.05, "In": 0.28}, "threshold_shift_V": -0.789, "largest_force_left_eV_per_angstrom": 0.581, "dopants": {"In": {"effective_coordination_number": 3.97, "oxygen_bond_angstrom": 2.056, "share_of_its_oxygens_on_Si": 0.38, "share_of_its_oxygens_on_Hf": 0.5}, "Sr": {"effective_coordination_number": 5.72, "oxygen_bond_angstrom": 2.542, "share_of_its_oxygens_on_Si": 0.48, "share_of_its_oxygens_on_Hf": 0.56}}, "Si_O_Si_bridges": 44, "oxygens_on_one_Si": 8, "O_O_bonds": 0}, "structure_from_the_learned_potentials": {"cell_angstrom": [10.5, 10.5, 29.0], "elements": "O O Si Si Si Si O Si O O O Si O O O O O O O O Si Si Si Si O O O O O O O Si O O O O O O Si O Si O O O Si Si Si Si O O Si Si Si O O O Si O O O O O O Si Si Si O O O O O O Hf O O O Hf O Hf O O Hf Hf O Hf O O O O Hf O Hf Hf O O O O O O O O O O O O O O O O Hf O O Hf Hf O Hf O O O O Hf Hf Hf O Hf Hf Hf Hf O O O O O O Hf O O O O Hf Hf O O Hf O O O Sr In O O Sr Sr O In O Sr O Sr O Sr", "tags": "01000011111001110101001001000010001001101101101111101111101100010011000011211122222122212221112211222121211111121222211212121221121122211211212111111111111111111", "positions_angstrom": [[1.488, 1.186, 6.9], [3.197, 1.218, 9.901], [5.208, 3.607, 6.244], [2.001, 6.512, 8.465], [0.108, 1.765, 7.595], [2.524, 10.424, 6.674], [1.528, 2.608, 11.362], [7.631, 1.174, 14.391], [3.7, 3.954, 12.193], [6.422, 0.83, 11.36], [8.444, 1.022, 12.97], [10.142, 4.735, 7.894], [2.964, 9.984, 8.193], [9.849, 8.651, 10.287], [7.245, 8.846, 10.754], [7.087, 10.2, 14.864], [0.076, 7.246, 5.101], [9.791, 8.988, 12.896], [6.92, 10.474, 6.113], [5.762, 9.128, 12.784], [5.449, 0.636, 6.447], [6.545, 5.991, 6.386], [4.517, 5.26, 11.649], [3.738, 6.014, 6.109], [5.057, 3.62, 7.861], [6.762, 4.006, 9.879], [7.717, 6.801, 5.63], [5.443, 2.107, 5.767], [2.614, 6.814, 5.276], [1.752, 9.341, 5.742], [2.263, 7.148, 9.882], [5.653, 4.68, 8.924], [9.348, 0.839, 7.085], [1.266, 7.563, 7.469], [6.463, 7.631, 14.877], [9.539, 5.99, 7.074], [3.376, 6.123, 7.694], [4.776, 9.666, 10.234], [8.273, 4.246, 10.424], [9.103, 8.836, 6.216], [5.976, 9.759, 11.305], [0.521, 1.615, 9.171], [10.342, 3.314, 7.114], [8.754, 1.811, 15.333], [7.983, 1.309, 11.448], [9.23, 7.217, 6.03], [2.06, 3.852, 12.292], [5.894, 9.084, 14.447], [4.593, 5.236, 10.019], [9.168, 4.326, 9.097], [1.607, 1.325, 10.37], [4.172, 0.146, 9.072], [2.168, 6.73, 11.436], [8.458, 2.824, 11.256], [8.672, 5.321, 11.5], [1.486, 5.268, 11.626], [0.282, 9.103, 11.6], [7.96, 9.428, 8.31], [1.073, 10.487, 11.202], [8.748, 0.45, 10.326], [6.523, 4.466, 5.818], [3.907, 4.44, 5.681], [3.986, 0.092, 5.927], [8.487, 9.428, 9.837], [1.427, 7.761, 5.852], [8.323, 10.082, 6.883], [5.908, 5.319, 12.438], [3.674, 6.61, 12.024], [5.176, 6.732, 5.919], [1.083, 5.178, 8.505], [6.45, 5.825, 8.036], [5.37, 0.556, 8.066], [7.504, 1.178, 19.691], [0.672, 6.043, 17.845], [7.466, 4.407, 22.077], [4.589, 9.52, 15.222], [3.944, 6.373, 19.621], [2.243, 2.7, 19.497], [7.467, 8.188, 23.456], [0.471, 6.941, 21.875], [3.966, 4.413, 22.087], [5.717, 5.523, 22.36], [3.965, 8.191, 23.462], [9.415, 8.047, 19.526], [5.717, 0.279, 22.369], [0.466, 4.412, 22.086], [9.216, 1.642, 23.849], [5.385, 0.588, 20.124], [2.215, 1.647, 23.856], [3.966, 2.943, 23.48], [5.717, 1.644, 23.846], [4.256, 2.464, 19.724], [7.299, 7.835, 19.765], [9.145, 2.955, 19.348], [2.217, 9.339, 23.893], [2.216, 4.091, 23.899], [5.667, 4.987, 15.86], [10.215, 3.917, 15.964], [9.213, 4.087, 23.898], [0.469, 9.666, 22.076], [3.959, 1.694, 21.893], [3.777, 6.244, 17.6], [2.215, 6.896, 23.84], [0.183, 1.459, 17.817], [7.465, 1.689, 21.891], [2.158, 5.627, 20.323], [9.023, 7.553, 15.914], [4.303, 4.381, 19.186], [9.219, 5.541, 20.241], [7.539, 6.274, 16.155], [2.082, 0.277, 20.294], [3.954, 6.942, 21.876], [0.464, 6.764, 19.673], [0.468, 8.189, 23.461], [5.718, 9.335, 23.888], [2.216, 0.285, 22.374], [7.466, 9.662, 22.07], [4.482, 2.276, 17.701], [9.342, 0.483, 20.259], [3.965, 9.666, 22.076], [9.117, 2.718, 17.184], [0.466, 2.942, 23.481], [3.567, 9.526, 19.672], [9.218, 6.892, 23.828], [0.508, 1.84, 19.786], [9.216, 5.523, 22.36], [2.216, 5.529, 22.365], [4.328, 4.32, 17.173], [5.11, 8.153, 19.653], [5.72, 4.089, 23.899], [3.508, 10.11, 17.851], [2.338, 7.971, 19.4], [5.715, 6.895, 23.827], [0.468, 1.694, 21.894], [7.466, 2.94, 23.477], [0.954, 9.656, 15.989], [7.747, 1.319, 17.712], [9.215, 9.332, 23.886], [2.653, 3.861, 16.315], [7.61, 4.615, 19.388], [9.218, 0.279, 22.369], [6.028, 5.78, 20.264], [7.465, 6.936, 21.872], [1.165, 5.166, 16.16], [8.03, 5.219, 14.47], [1.394, 6.726, 14.986], [1.471, 3.699, 13.749], [2.221, 1.32, 16.567], [0.078, 8.324, 14.737], [7.901, 4.375, 17.397], [6.428, 2.978, 19.725], [2.925, 8.2, 16.419], [7.779, 7.082, 12.681], [7.279, 6.666, 18.18], [6.263, 4.164, 14.09], [1.387, 7.987, 12.063], [5.709, 0.171, 17.136], [6.35, 2.153, 14.226], [9.64, 3.615, 13.538], [7.28, 9.645, 18.969], [9.518, 9.637, 17.702]]}, "structure_after_r2SCAN": {"cell_angstrom": [10.5, 10.5, 29.0], "elements": "O O Si Si Si Si O Si O O O Si O O O O O O O O Si Si Si Si O O O O O O O Si O O O O O O Si O Si O O O Si Si Si Si O O Si Si Si O O O Si O O O O O O Si Si Si O O O O O O Hf O O O Hf O Hf O O Hf Hf O Hf O O O O Hf O Hf Hf O O O O O O O O O O O O O O O O Hf O O Hf Hf O Hf O O O O Hf Hf Hf O Hf Hf Hf Hf O O O O O O Hf O O O O Hf Hf O O Hf O O O Sr In O O Sr Sr O In O Sr O Sr O Sr", "tags": "01000011111001110101001001000010001001101101101111101111101100010011000011211122222122212221112211222121211111121222211212121221121122211211212111111111111111111", "positions_angstrom": [[1.488, 1.186, 6.9], [3.231, 1.308, 9.791], [5.208, 3.607, 6.244], [2.001, 6.512, 8.465], [0.108, 1.765, 7.595], [2.524, 10.424, 6.674], [1.607, 2.746, 11.187], [7.684, 1.671, 14.431], [3.695, 4.044, 12.211], [6.426, 1.158, 11.175], [8.302, 1.26, 12.971], [10.142, 4.735, 7.894], [2.964, 9.984, 8.193], [9.855, 8.844, 10.184], [7.235, 9.123, 10.78], [7.229, 10.708, 15.056], [0.076, 7.246, 5.101], [9.739, 9.368, 12.721], [6.92, 10.474, 6.113], [5.852, 9.661, 12.853], [5.449, 0.636, 6.447], [6.545, 5.991, 6.386], [4.486, 5.356, 11.626], [3.738, 6.014, 6.109], [5.057, 3.62, 7.861], [6.77, 4.055, 9.895], [7.717, 6.801, 5.63], [5.443, 2.107, 5.767], [2.614, 6.814, 5.276], [1.752, 9.341, 5.742], [2.184, 7.064, 9.922], [5.653, 4.68, 8.924], [9.348, 0.839, 7.085], [1.266, 7.563, 7.469], [6.511, 8.202, 14.844], [9.539, 5.99, 7.074], [3.376, 6.123, 7.694], [4.767, 9.786, 10.312], [8.265, 4.426, 10.417], [9.103, 8.836, 6.216], [6.0, 10.089, 11.313], [0.519, 1.65, 9.152], [10.342, 3.314, 7.114], [8.815, 2.494, 15.208], [8.0, 1.563, 11.42], [9.23, 7.217, 6.03], [2.083, 3.807, 12.313], [5.987, 9.68, 14.519], [4.577, 5.264, 9.996], [9.151, 4.376, 9.083], [1.664, 1.411, 10.292], [4.172, 0.146, 9.072], [2.058, 6.752, 11.503], [8.548, 3.066, 11.31], [8.63, 5.616, 11.383], [1.38, 5.302, 11.904], [0.285, 9.263, 11.497], [7.96, 9.428, 8.31], [1.201, 10.568, 11.129], [8.756, 0.66, 10.304], [6.523, 4.466, 5.818], [3.907, 4.44, 5.681], [3.986, 0.092, 5.927], [8.481, 9.626, 9.834], [1.427, 7.761, 5.852], [8.323, 10.082, 6.883], [5.879, 5.492, 12.384], [3.587, 6.667, 12.012], [5.176, 6.732, 5.919], [1.083, 5.178, 8.505], [6.45, 5.825, 8.036], [5.37, 0.556, 8.066], [7.268, 2.158, 19.579], [0.475, 7.114, 17.86], [7.303, 5.551, 21.958], [4.67, 10.181, 15.211], [3.804, 7.474, 19.506], [2.048, 3.942, 19.554], [7.304, 9.332, 23.337], [0.308, 8.086, 21.755], [3.804, 5.557, 21.967], [5.554, 6.668, 22.241], [3.802, 9.335, 23.343], [9.243, 9.159, 19.401], [5.554, 1.424, 22.25], [0.304, 5.556, 21.967], [9.053, 2.786, 23.73], [5.183, 1.664, 19.991], [2.052, 2.791, 23.737], [3.803, 4.087, 23.361], [5.554, 2.788, 23.727], [4.044, 3.583, 19.62], [7.132, 8.831, 19.607], [9.132, 4.1, 19.164], [2.054, 10.483, 23.774], [2.053, 5.236, 23.78], [5.491, 5.654, 15.763], [10.11, 4.782, 15.796], [9.05, 5.232, 23.779], [0.306, 10.81, 21.957], [3.796, 2.838, 21.774], [3.678, 7.356, 17.492], [2.052, 8.041, 23.72], [0.108, 2.467, 17.715], [7.302, 2.834, 21.772], [2.014, 6.789, 20.215], [9.256, 7.654, 15.634], [4.156, 5.484, 19.087], [9.02, 6.68, 20.144], [7.492, 6.854, 16.082], [1.98, 1.43, 20.161], [3.792, 8.086, 21.757], [0.344, 7.965, 19.62], [0.305, 9.333, 23.342], [5.556, 10.479, 23.769], [2.054, 1.429, 22.255], [7.304, 10.806, 21.951], [4.167, 3.38, 17.593], [9.15, 1.606, 20.13], [3.802, 10.81, 21.957], [9.031, 3.651, 17.086], [0.303, 4.086, 23.362], [3.436, 10.671, 19.49], [9.055, 8.036, 23.709], [0.379, 2.979, 19.683], [9.054, 6.667, 22.241], [2.053, 6.673, 22.246], [4.007, 5.393, 17.061], [4.949, 9.244, 19.508], [5.557, 5.233, 23.78], [3.35, 11.21, 17.66], [2.159, 9.117, 19.242], [5.552, 8.039, 23.708], [0.305, 2.838, 21.774], [7.303, 4.084, 23.358], [0.639, 10.587, 15.843], [7.608, 2.336, 17.601], [9.052, 10.477, 23.767], [2.289, 5.055, 16.218], [7.484, 5.65, 19.294], [9.055, 1.423, 22.25], [5.898, 6.893, 20.13], [7.302, 8.08, 21.753], [0.778, 6.333, 16.137], [7.882, 5.644, 14.385], [1.457, 7.706, 14.886], [1.509, 3.359, 13.711], [1.82, 2.454, 16.043], [-0.058, 9.127, 14.652], [7.746, 5.227, 17.305], [6.296, 4.015, 19.567], [2.759, 9.257, 16.379], [7.664, 7.368, 12.644], [7.206, 7.595, 18.024], [6.174, 4.553, 14.194], [1.247, 8.041, 11.988], [5.483, 1.376, 16.855], [6.288, 2.524, 14.377], [9.707, 4.254, 13.447], [7.086, 10.669, 18.826], [9.353, 10.789, 17.666]]}, "run_times": ["melt and quench of 2 cells with the learned potential PET-MAD, 64 runs (161 atoms): 3,834 to 8,552 s each on 4 vCPUs (AMD EPYC).", "r²SCAN relaxation, 128 runs (161 atoms): 103 to 1,333 s each on 16 vCPUs (AMD EPYC, Intel Xeon).", "HSE06 single point, 4 runs (161 atoms): 414 to 574 s each on 16 vCPUs (AMD EPYC)."]}